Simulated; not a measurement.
{"material": "P6₃/mcm Ti₅Si₃(0001) on I4/mmm TaNi₂(110)", "family": "joints between two conductors", "design": {"substrate": "TaNi2", "film": "Ti5Si3", "fit": 1}, "method": "One abrupt interface between two stoichiometric slabs in vacuum, at 0 K, with the film strained to the substrate. Indices are on the axes of each space group's standard setting. Each crystal was relaxed beforehand in r²SCAN+rVV10 in VASP. The learned potential PET-MAD ranked its faces and endings, and with D3 chose the arrangement, and but for magnetic metals and some other magnets set the film's thinning and inner displacements and each slab's far face, which DFT holds as they are. r²SCAN+rVV10 in our DFT code (PAW, 480 eV, dipole correction) relaxed up to 6 Å on each side of the interface, and the same atoms of each slab alone, for up to three pairs of endings. The values are those of the pair with the highest work of separation less the cost of its two cuts, which is the potential's less what the bare slabs gain in DFT.", "check_against_measurements": {"summary": "The works were compared with published values for 30 pairs. The 6 pairs of solid elements, whose values rest on estimated surface energies, were 0.27 J/m² off (root mean square), but the 24 of a metal on a carbide, nitride or boride, mostly measured as liquid drops and then raised by 28% (the median by which the solid metals' calculated surface energies exceed their liquids' measured surface tensions), were 1.3 J/m² too high on average, and their differences hardly beat predicting none (1.15 against 1.26 J/m²). The work functions of 41 faces, nearly all of elements, were 0.31 eV off, and 0.11 eV too low on average. Works between other compounds, and the distance, are unchecked. About a fifth of the library was added after this comparison: most of its magnets, ordered alloys and semimetals, every crystal of over 24 atoms, and those with Pr, Nd or a noble gas.", "properties": {"work of separation": {"bar": "missed, with an error in a change of 1.18 J/m², against a bar of 0.45 and 1.44 for predicting no change", "least_change_taken_as_resolved": "1.45 J/m²"}, "contact potential": {"bar": "missed, with an error in a change of 0.41 eV, against a bar of 0.30 and 0.82 for predicting no change", "least_change_taken_as_resolved": "0.45 eV"}}}, "warnings": ["Nothing tests how far the two crystals would react in time, or whether this interface could be grown. Other faces, endings or oxygen contents can give very different values."], "substrate": {"formula": "TaNi2", "space_group": "I4/mmm", "lattice_lengths_A": [3.135, 3.135, 7.807], "face": "(110)", "cells_in_the_ending": 1, "outer_planes_before_relaxing": "TaNi₂, TaNi₂ at 2.2 Å", "on_the_relaxed_bare_face": "each element's outermost atom lies at a depth of 0.0 Å for Ta and 0.1 Å for Ni", "bare_work_function_eV": 4.9}, "film": {"formula": "Ti5Si3", "space_group": "P6_3/mcm", "lattice_lengths_A": [7.44, 7.44, 5.104], "face": "(0001)", "cells_in_the_ending": 1, "outer_planes_before_relaxing": "Ti₃Si₃, Ti₂ at 1.3 Å, Ti₃Si₃ at 2.6 Å", "on_the_relaxed_bare_face": "each element's outermost atom lies at a depth of 0.0 Å for Si and 0.1 Å for Ti", "note": "The lattice lengths are the unstrained crystal's, and the bare levels the strained film's.", "bare_work_function_eV": 4.41}, "fit": "1 cell of Ti₅Si₃(0001) on 3 of TaNi₂(110), with [2-1-10] along [3-3-1], in 51.9 Å² and 94 atoms; the film is strained by +4.9% and +3.2% in the plane and −1.5% along its normal", "values": {"work_of_separation_J_per_m2": 4.3, "shortest_distance_across_A": 2.24, "contact_potential_eV": -0.49}, "standard_errors": {}, "definitions": {"work_of_separation_J_per_m2": "The energy to part the interface into two relaxed slabs, with the film still strained.", "shortest_distance_across_A": "The shortest distance between an atom of the substrate and one of the film.", "contact_potential_eV": "The film's work function less the substrate's, on the bare faces that join."}, "search": ["the learned potential PET-MAD, with D3's dispersion, relaxed 30 placings of 3 pairs of endings, and has a work of separation of 4.68 J/m² for this one", "TaNi₂ ends, before relaxing and in one cell of its face, in TaNi₂, TaNi₂ at 2.2 Å", "Ti₅Si₃ ends, before relaxing and in one cell of its face, in Ti₃Si₃, Ti₂ at 1.3 Å, Ti₃Si₃ at 2.6 Å"], "other_endings": ["in the same DFT with Ti₅Si₃ ending in Ti₂, Ti₃Si₃ at 1.3 Å, Ti₂ at 2.6 Å, which ranks 0.18 J/m² behind: contact potential −1.84 eV and work of separation 4.13 J/m², with a bare work function of 3.05 eV for Ti₅Si₃ and Ti–Ni nearest across (its joined cell's furthest atom, of Ni, moved 0.49 Å)", "in the same DFT with Ti₅Si₃ ending in Ti, Ti₃Si₃ at 1.3 Å, Ti₂ at 2.6 Å (the cut goes through a plane of Ti₂, and leaves it partly filled, with Ti), which ranks 0.67 J/m² behind: contact potential −1.48 eV and work of separation 3.67 J/m², with a bare work function of 3.42 eV for Ti₅Si₃ and Ti–Ni nearest across (its joined cell's furthest atom, of Ni, moved 1.12 Å)"], "bonding": "shortest distance across 2.24 Å (Si–Ni, the film's atom first); contacts within 1.17 times their covalent radii and 0.7 Å of both atoms' shortest: Si–Ni 5.8 per nm² at 2.24–2.25 Å, Ti–Ni 5.8 per nm² at 2.41–2.44 Å, Si–Ta 11.6 per nm² at 2.82–2.92 Å, Ti–Ta 9.6 per nm² at 2.83–2.98 Å", "structure": {"cell_A": [[-6.65, -3.903, 0.0], [6.65, -3.903, 0.0], [0.0, 0.0, 38.4]], "symbols": "Ta Ni Ni Ta Ni Ni Ta Ni Ni Ta Ni Ni Ta Ni Ni Ta Ni Ni Ta Ni Ni Ta Ni Ni Ta Ni Ni Ta Ni Ni Ta Ni Ni Ta Ni Ni Ta Ni Ni Ta Ni Ni Ta Ni Ni Ta Ni Ni Ta Ni Ni Ta Ni Ni Ti Ti Ti Ti Ti Si Si Si Ti Ti Ti Ti Ti Si Si Si Ti Ti Ti Ti Ti Si Si Si Ti Ti Ti Ti Ti Si Si Si Ti Ti Ti Ti Ti Si Si Si", "substrate_atoms": 54, "positions_from_the_learned_potential_A": [[-0.0, -3.9, 7.09], [-0.0, -1.28, 7.15], [-2.22, -2.63, 7.15], [-2.22, -3.9, 9.27], [4.42, -5.18, 9.25], [-0.01, -2.62, 9.26], [0.0, -3.9, 11.48], [0.0, -1.3, 11.48], [-2.22, -2.6, 11.48], [-2.19, -3.91, 13.66], [-2.15, -1.29, 13.64], [0.06, -2.59, 13.67], [0.05, -3.87, 15.83], [-0.05, -1.28, 15.94], [-2.3, -2.6, 15.8], [-1.83, -3.9, 17.95], [-1.76, -1.42, 17.96], [0.57, -2.55, 17.93], [4.43, -3.9, 7.09], [-2.22, -5.18, 7.15], [2.22, -2.63, 7.15], [2.21, -3.9, 9.27], [-4.45, -5.18, 9.25], [4.42, -2.62, 9.26], [4.43, -3.9, 11.48], [-2.22, -5.2, 11.48], [2.22, -2.6, 11.48], [2.26, -3.9, 13.7], [-4.38, -5.21, 13.72], [-2.16, -6.52, 13.65], [4.43, -3.94, 15.86], [-2.27, -5.21, 15.81], [2.23, -2.61, 15.99], [2.64, -3.92, 18.46], [-3.88, -5.19, 18.04], [-1.75, -6.56, 17.87], [-4.44, -3.9, 7.09], [2.22, -5.18, 7.15], [-0.0, -6.53, 7.15], [6.64, -3.9, 9.27], [-0.01, -5.18, 9.25], [-4.45, -2.62, 9.26], [-4.43, -3.9, 11.48], [2.22, -5.2, 11.48], [-0.0, -6.51, 11.48], [-6.61, -3.89, 13.71], [0.06, -5.21, 13.7], [-4.37, -2.59, 13.72], [-4.46, -3.92, 15.91], [2.16, -5.16, 15.95], [-0.03, -6.51, 15.99], [-6.25, -3.9, 18.48], [0.35, -5.14, 18.04], [-4.08, -2.57, 17.95], [2.63, -3.96, 31.31], [-6.22, -3.96, 31.31], [-0.12, -2.99, 29.95], [-1.79, -5.96, 29.96], [-3.47, -2.99, 29.95], [2.26, -1.59, 30.2], [4.85, -4.82, 30.2], [0.8, -5.49, 30.2], [-6.22, -3.96, 28.91], [2.63, -3.96, 28.92], [-3.46, -4.93, 27.62], [-1.8, -1.97, 27.62], [-0.14, -4.94, 27.62], [0.8, -2.43, 27.57], [4.85, -3.11, 27.57], [2.26, -6.34, 27.57], [2.63, -3.97, 26.37], [-6.22, -3.96, 26.37], [-0.13, -3.0, 25.1], [-1.81, -5.94, 25.1], [-3.45, -2.99, 25.1], [2.25, -1.59, 25.1], [4.85, -4.82, 25.1], [0.8, -5.5, 25.1], [-6.23, -3.96, 23.85], [2.63, -3.97, 23.85], [-3.45, -4.93, 22.61], [-1.8, -1.97, 22.6], [-0.14, -4.93, 22.61], [0.82, -2.42, 22.6], [4.85, -3.12, 22.6], [2.24, -6.33, 22.6], [2.64, -3.96, 21.33], [-6.24, -3.96, 21.33], [-0.2, -3.06, 20.2], [-1.8, -5.84, 20.19], [-3.38, -3.08, 20.21], [2.11, -1.66, 20.15], [4.85, -4.69, 20.11], [0.94, -5.57, 20.16]], "relaxed_positions_A": [[-0.0, -3.9, 7.09], [-0.0, -1.28, 7.15], [-2.22, -2.63, 7.15], [-2.22, -3.9, 9.27], [4.42, -5.18, 9.25], [-0.01, -2.62, 9.26], [0.0, -3.9, 11.48], [0.0, -1.3, 11.48], [-2.22, -2.6, 11.48], [-2.2, -3.91, 13.67], [-2.19, -1.29, 13.65], [0.02, -2.59, 13.68], [0.11, -3.87, 15.86], [0.01, -1.27, 15.95], [-2.23, -2.6, 15.82], [-1.86, -3.9, 17.99], [-1.8, -1.41, 17.97], [0.53, -2.56, 17.97], [4.43, -3.9, 7.09], [-2.22, -5.18, 7.15], [2.22, -2.63, 7.15], [2.21, -3.9, 9.27], [-4.45, -5.18, 9.25], [4.42, -2.62, 9.26], [4.43, -3.9, 11.48], [-2.22, -5.2, 11.48], [2.22, -2.6, 11.48], [2.25, -3.9, 13.71], [-4.41, -5.21, 13.73], [-2.19, -6.51, 13.66], [4.47, -3.92, 15.88], [-2.19, -5.2, 15.82], [2.29, -2.6, 16.01], [2.61, -3.9, 18.52], [-3.92, -5.18, 18.07], [-1.79, -6.53, 17.89], [-4.44, -3.9, 7.09], [2.22, -5.18, 7.15], [-0.0, -6.53, 7.15], [6.64, -3.9, 9.27], [-0.01, -5.18, 9.25], [-4.45, -2.62, 9.26], [-4.43, -3.9, 11.48], [2.22, -5.2, 11.48], [0.0, -6.51, 11.48], [-6.62, -3.89, 13.72], [0.02, -5.21, 13.7], [-4.4, -2.59, 13.72], [-4.42, -3.91, 15.93], [2.24, -5.15, 15.97], [0.03, -6.51, 16.02], [-6.29, -3.91, 18.53], [0.3, -5.15, 18.06], [-4.13, -2.56, 17.98], [2.59, -3.98, 31.38], [-6.26, -3.98, 31.38], [-0.16, -3.01, 30.01], [-1.83, -5.99, 30.03], [-3.51, -3.01, 30.01], [2.22, -1.62, 30.26], [4.82, -4.85, 30.27], [0.76, -5.52, 30.26], [-6.26, -3.98, 28.98], [2.59, -3.99, 28.98], [-3.5, -4.96, 27.69], [-1.84, -1.99, 27.69], [-0.17, -4.96, 27.69], [0.76, -2.46, 27.64], [4.81, -3.13, 27.64], [2.22, -6.36, 27.64], [2.59, -3.99, 26.43], [-6.26, -3.99, 26.43], [-0.17, -3.03, 25.17], [-1.84, -5.97, 25.17], [-3.49, -3.01, 25.17], [2.21, -1.62, 25.17], [4.81, -4.84, 25.17], [0.76, -5.52, 25.17], [-6.26, -3.98, 23.9], [2.59, -3.98, 23.9], [-3.5, -4.95, 22.66], [-1.84, -2.0, 22.65], [-0.18, -4.95, 22.65], [0.78, -2.44, 22.64], [4.81, -3.14, 22.65], [2.19, -6.35, 22.65], [2.6, -3.98, 21.36], [-6.28, -3.98, 21.36], [-0.23, -3.06, 20.23], [-1.85, -5.89, 20.22], [-3.44, -3.09, 20.24], [2.07, -1.68, 20.17], [4.81, -4.73, 20.14], [0.9, -5.58, 20.18]], "largest_force_eV_per_A": 0.018}, "run_times": ["structure search with the learned potential PET-MAD and D3 (94 atoms): 305 s on 16 vCPUs (AMD EPYC).", "r²SCAN+rVV10 relaxation of a slab in our DFT code, 7 runs (40 to 94 atoms): 62 to 789 s each on 16 vCPUs (AMD EPYC, Intel Xeon).", "r²SCAN+rVV10 single point of a slab in our DFT code, 7 runs (40 to 94 atoms): 40 to 478 s each on 16 vCPUs (AMD EPYC, Intel Xeon)."]}